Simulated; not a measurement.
{"formula": "Sr2Rh3PdGe4", "space_group": "P-4m2", "property": "relaxed structure and formation energy", "method": {"name": "r²SCAN", "program": "dft", "known_error": "On alloys and other crystals with few anions or none in our tests, it missed measured formation enthalpies by 0.05 eV per atom and volumes by 1.5% on average. Its competing phases and elements may have used any of our builds. Put on one zero, their energies agreed within 0.13 meV per atom in nine of ten, but about one magnetic run in fifty ended in another state."}, "notes": ["A learned potential took the relaxation's first steps, and DFT finished it. No distortion of lower symmetry was looked for, except any that an order of spins or orbitals brings, so the crystal may be unstable against one.", "The hull is built from a list of measured and predicted phases of these elements, in the same method. Most of those were relaxed by a learned potential and then loosely by DFT, which in a few left the potential's cell as it was.", "In our tests the cohesive energies of 22 transition metals missed by 0.4 eV per atom on average, and a compound carries its elements' errors in proportion.", "The states at the Fermi level are averaged over about 0.1 eV.", "A label such as Rh1 counts that element's sites, in the structure's order.", "Our list of phases has no other structure of this formula, so none was compared."], "structure": {"cell": {"a": 4.342, "c": 10.072}, "sites": [["Sr", "2g", 0, 0.5, 0.2528], ["Rh", "1a", 0, 0, 0], ["Rh", "2g", 0, 0.5, 0.6244], ["Pd", "1b", 0.5, 0.5, 0], ["Ge", "1c", 0.5, 0.5, 0.5], ["Ge", "1d", 0, 0, 0.5], ["Ge", "2g", 0, 0.5, 0.8735]], "relaxed_in": "r²SCAN", "before_relaxation": {"source": "a calculated one from the Alexandria database", "space_group": "P-4m2", "cell": {"a": 4.391, "c": 10.091}, "sites": [["Sr", "2g", 0, 0.5, 0.2522], ["Rh", "1a", 0, 0, 0], ["Rh", "2g", 0, 0.5, 0.6232], ["Pd", "1b", 0.5, 0.5, 0], ["Ge", "1c", 0.5, 0.5, 0.5], ["Ge", "1d", 0, 0, 0.5], ["Ge", "2g", 0, 0.5, 0.873]]}}, "values": {"formation_energy_eV_per_atom": -0.723, "energy_above_hull_meV_per_atom": 97, "cohesive_energy_eV_per_atom": 4.68, "band_gap_eV": 0.0, "states_at_fermi_level_per_eV_per_atom": 0.74, "unenhanced_sommerfeld_coefficient_mJ_per_K2_per_mol_of_atoms": 1.74, "density_g_per_cm3": 7.7, "volume_Å3_per_atom": 18.99, "magnetic_order": "none", "dimensions_of_bonding": 3, "is_polar": false, "nearest_neighbours_Å": {"Rh–Ge": 2.51, "Pd–Ge": 2.52, "Sr–Ge": 3.3}, "neighbours": {"Sr": "8 Ge (4 at 3.30 and 4 at 3.32 Å), 6 Rh (4 at 3.31 and 2 at 3.35 Å) and 2 Pd at 3.35 Å [1 more Ge at 3.82 Å]", "Rh1": "4 Ge at 2.52 Å, 4 Pd at 3.07 Å and 4 Sr at 3.35 Å", "Rh2": "5 Ge at 2.51 Å and 4 Sr at 3.31 Å", "Pd": "4 Ge at 2.52 Å, 4 Rh at 3.07 Å and 4 Sr at 3.35 Å", "Ge1 and Ge2": "4 Rh at 2.51 Å, 4 Ge at 3.07 Å and 4 Sr at 3.30 Å", "Ge3": "3 Rh (1 at 2.51 and 2 at 2.52 Å), 2 Pd at 2.52 Å and 4 Sr at 3.32 Å [1 more Sr at 3.82 Å]"}, "shortest_distances_of_other_pairs_Å": {"Rh–Rh": 3.96}, "lowest_mixture_of_other_formulas": [{"formula": "SrRh2Ge2", "space_group": "I4/mmm", "share_of_atoms": 0.75, "formation_energy_eV_per_atom": -0.85, "structure_is_from": "the Materials Project"}, {"formula": "SrPd2Ge2", "space_group": "I4/mmm", "share_of_atoms": 0.25, "formation_energy_eV_per_atom": -0.731, "structure_is_from": "the Materials Project"}], "energy_above_that_mixture_meV_per_atom": 97}, "notes_on_the_results": {"notes": ["The formation energy is relative to fcc Sr (ferromagnetic in r²SCAN, unlike the real metal; the moments lower that metal by about 8 meV per Sr atom), fcc Rh, fcc Pd (ferromagnetic in r²SCAN, unlike the real metal; the moments lower that metal by about 10 meV per Pd atom) and diamond Ge.", "No lower state came from starting with parallel or opposed spins. The first, coarse run had moments, which died in the relaxation."]}, "run_times": {"relaxation_and_ground_state": ["The learned potential PET-MAD, first guess at the structure, which DFT may not use (10 atoms): 15 s on 4 vCPUs (Intel Xeon).", "r²SCAN single point, 9 runs (10 atoms): from 11 s (192 k-points, light settings) to 26 s (486 k-points) on 4 vCPUs (AMD EPYC), summing to 2.5 min.", "r²SCAN single point, 3 runs (20 atoms, spin-polarised, light settings): from 18 s (98 k-points) to 21 s (128 k-points) on 16 vCPUs (AMD EPYC), summing to 60 s.", "r²SCAN relaxation, 2 runs (10 atoms, 196 k-points, spin-polarised, 5 steps): 16 s each on 16 vCPUs (AMD EPYC).", "r²SCAN single point with band energies (10 atoms, 256 k-points, bands at 126 k-points): 15 s on 16 vCPUs (AMD EPYC).", "Together these used 40 vCPU-minutes."]}}